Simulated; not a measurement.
{"formula": "CsYbSe2", "space_group": "P6_3/mmc", "property": "orbital make-up of the electronic states", "method": {"name": "r²SCAN+rVV10, with Löwdin's projections of the states", "program": "our DFT code", "known_error": "In our tests on 61 crystals, our DFT code and VASP agreed within 0.05 eV on a centre and 1 point on a share nine times in ten, but another choice of orbitals often changes a share by 10 to 60% of itself, and typically moves a centre by 0.1 eV, or by 0.3 for an early metal's d and 0.7 for a metal's p."}, "notes": ["Our DFT code projects the states on free atoms' orbitals, made orthogonal by Löwdin's method, and our own script averages over energy, so counts and shares are approximate.", "A shell's centre is the mean energy of the middle 80% of its filled states, over all its element's atoms, and its marks are the means around their 10% and 90% points. Its count includes its share of the bonds, so a formally empty shell has one too.", "Energies are from the Fermi level, and states are counted down to −12 eV, or −17 for Cs 5p, Yb 5d and Se 4p. A shell may have gaps between its marks, so its centre is a mean and needn't be a level. Weight in a distant band can pull a mark far out, and the centre too.", "Densities of states are of both spins, and are converged to about 5%, except beside narrow peaks and in dips. Those at the Fermi level are averaged over about 0.1 eV, so beside a steep edge they take in its tail.", "The empty d shell of Cs isn't projected on, though those of Ca, Sr and Ba are. So the other atoms' figures take in part of that weight, and can read up to about a fifth higher than they would beside one of those three.", "The rest of the states lies in shells that aren't named, such as most elements' outer s, or in no orbital, as between the atoms. Most metals' empty p shells aren't projected on, so their neighbours' counts and shares take in part of that weight.", "The d shell of Yb is wide enough to take in part of the neighbours' states, so its weight in the filled states and at the Fermi level can be too high.", "These states are calculated without spin–orbit coupling, which would split Cs 5p, Se 4p and Yb 4f.", "The remaining notes are on the crystal's structure and ground state.", "r²SCAN binds trivalent Yb too weakly, by about 0.6 eV for each Yb atom beyond its usual error, and divalent YbCl₂ by 0.4, in our tests against measurement. It also puts Yb's filled 4f levels too high, which narrows the gap of a compound of divalent Yb or closes it.", "r²SCAN+rVV10 can give a metal moments that are too large, or that the real one lacks, and can choose the wrong order."], "caution": "The crystal's structure or ground state is in some doubt; see the notes after the results.", "structure": {"cell": {"a": 4.2, "c": 16.443}, "sites": [["Cs", "2c", "1/3", "2/3", 0.25], ["Yb", "2a", 0, 0, 0], ["Se", "4f", "1/3", "2/3", 0.5915]], "relaxed_in": "r²SCAN+rVV10", "starting_structure": "a measured one from the Crystallography Open Database"}, "values": {"filled_shells": {"Cs 5p": {"electrons_per_atom": 5.9, "centre_eV": -8.41, "lower_mark_eV": -8.9, "upper_mark_eV": -8.2}, "Yb 5d": {"electrons_per_atom": 1.9, "centre_eV": null, "lower_mark_eV": null, "upper_mark_eV": -1.1}, "Yb 4f": {"electrons_per_atom": 13.3, "centre_eV": -1.53, "lower_mark_eV": -2.2, "upper_mark_eV": -0.8}, "Se 4p": {"electrons_per_atom": 4.8, "centre_eV": -1.55, "lower_mark_eV": -2.8, "upper_mark_eV": -0.6}}, "states_at_the_fermi_level_per_eV_per_atom": 0.74, "mean_states_per_eV_per_atom_in_ranges_from_the_fermi_level": {"−1.5 to 0 eV": 1.72, "−0.3 to 0 eV": 0.38, "0 to 0.3 eV": 0.8, "0 to 1.5 eV": 0.16}, "shares_at_the_fermi_level_percent": {"Yb 4f": 66, "Se 4p": 32, "Yb 5d": 1, "the rest": 1}, "states_at_the_fermi_level_per_eV_per_atom_of_its_element": {"Yb 5d": 0.026, "Yb 4f": 1.95, "Se 4p": 0.47}}, "ground_state": {"method": "r²SCAN+rVV10", "program": "our DFT code", "energy_above_hull_meV_per_atom": 1, "magnetic_order": "antiferromagnetic"}, "notes_on_the_results": {"notes": ["Part of Yb 5d lies far down, among the s bands, which pull its lower mark down to −11.7 eV, and can pull its centre too, which comes out at −3.92 eV, so neither is given as a value.", "Within 1.5 eV of the Fermi level the density of states, per eV and atom and averaged over about 0.1 eV, is highest (3.38) at the lower end of that range. Within 1.5 eV of the Fermi level it is lowest (0.000) at +1.40 eV.", "The remaining notes are on the crystal's structure and ground state.", "With an open 4f shell on Yb, the crystal may really have a gap: in our tests r²SCAN left none in NaYbS₂, to which HSE06 gave 2.2 eV."]}, "run_times": {"this_property": ["Our DFT code, r²SCAN+rVV10 single point with density of states (16 atoms, 135 k-points, 576-point k-mesh for the density of states, spin-polarised): 2.6 min on 16 vCPUs (AMD EPYC)."]}}